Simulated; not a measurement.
{"formula": "La2Co", "space_group": "P-1", "property": "electric field gradients and quadrupole couplings", "method": {"name": "r²SCAN", "program": "dft", "known_error": "In our tests on 74 crystals, none a known magnet or with a U, 83 quadrupole couplings lay typically 10% from the measured ones, but small ones can be far off, and in four salts with nearly degenerate d orbitals Fe's Mössbauer splittings were mostly 1.6 to 3 times too large."}, "notes": ["The gradients are for atoms at rest. Vzz is the tensor's principal value of largest size. A coupling is the size of eQVzz/h, for the isotope's tabulated quadrupole moment Q (Stone, IAEA, INDC(NDS)-0833, 2021). A site's number counts its element's sites in the structure's order.", "The gradients are those of the magnetic state, whose order, uneven filling of the orbitals or slight distortion can give a site a gradient or an asymmetry that the structure's symmetry forbids. Where it makes a site's atoms differ, the largest is given. An NQR line leaves out the hyperfine field of that order, which would split it.", "The remaining notes are on the crystal's structure and ground state.", "r²SCAN puts the magnetic metals Cr, Fe and Co too low in energy beside many of their compounds, so one that has been made can seem unstable, most of all where that element is among its competing phases.", "r²SCAN can give a metal moments that are too large, or that the real one lacks, and can choose the wrong order."], "caution": "Some of these results are doubtful; see the notes after them.", "values": {"sites": {"La1": {"Vzz_1e21_V_per_m2": -9.98, "asymmetry": 0.71, "isotope": "139La", "quadrupole_coupling_size_MHz": 49.7, "highest_NQR_line_MHz": 10.1}, "La2": {"Vzz_1e21_V_per_m2": 10.1, "asymmetry": 0.67, "isotope": "139La", "quadrupole_coupling_size_MHz": 50.4, "highest_NQR_line_MHz": 10.3}, "Co": {"Vzz_1e21_V_per_m2": 10.5, "asymmetry": 0.43, "Vzz_axis": "towards a neighbouring La", "isotope": "59Co", "quadrupole_coupling_size_MHz": 107, "highest_NQR_line_MHz": 22.5}}}, "structure": {"cell": {"a": 4.076, "b": 6.225, "c": 7.19, "alpha": 102.98, "beta": 100.64, "gamma": 92.32}, "sites": [["La", "2i", 0.0501, 0.3017, 0.2119], ["La", "2i", 0.359, 0.1959, 0.6873], ["Co", "2i", 0.2832, 0.6688, 0.5338]], "relaxed_in": "r²SCAN", "starting_structure": "a calculated one from the Alexandria database"}, "ground_state": {"method": "r²SCAN", "program": "dft", "energy_above_hull_meV_per_atom": 56, "magnetic_order": "ferromagnetic"}, "notes_on_the_results": {"notes": ["By Löwdin's projections, Co's d orbitals hold 7.94 electrons, and dxy + dx²−y² − (dxz + dyz)/2 − dz² is +0.02, with z along the axis of Vzz. These counts move charge from anions to cations, so they compare only between sites with like neighbours, and to about 0.03 electron. A positive imbalance makes Vzz more positive, but uneven p orbitals, which aren't counted, often outweigh it.", "At La1 and La2, a coarser mesh of k-points may change the gradient by up to a quarter, or by 0.04 × 10²¹ V/m² where it is small.", "The remaining notes are on the crystal's structure and ground state.", "Another structure of this formula, one from Alexandria in space group Pnma, lies 27 meV per atom below the crystal."]}, "run_times": {"this_property": ["r²SCAN single point with electric field gradients, 2 runs (6 atoms, spin-polarised): 1.9 min (1,152 k-points) and 4.4 min (2,376 k-points) on 16 vCPUs (AMD EPYC).", "r²SCAN single point (6 atoms, 588 k-points, spin-polarised): 62 s on 16 vCPUs (AMD EPYC).", "Together these used 2.0 vCPU-hours."]}}